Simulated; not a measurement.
{"formula": "Ti2FeIr", "space_group": "P4/mmm", "property": "magnetic moments under pressure", "method": {"name": "r²SCAN, from cells of slightly less and more volume with the shape and atoms relaxed, at 0 K", "program": "dft", "known_error": "In our tests of r²SCAN on three strongly magnetic metals, the net moment's fall with pressure was within 12% of the measured one in two of them, but three times too small in YFe₂, and in 29 crystals whose d ln m/d ln V was 1 or more, another meta-GGA found no magnetic order in half, and typically differed by a factor of two in the rest."}, "notes": ["The values leave out spin–orbit coupling.", "The remaining notes are on the crystal's structure and ground state.", "r²SCAN puts the magnetic metals Cr, Fe and Co too low in energy beside many of their compounds, so one that has been made can seem unstable, most of all where that element is among its competing phases.", "r²SCAN can give a metal moments that are too large, or that the real one lacks, and can choose the wrong order."], "values": {"log_moment_slope_with_log_volume": 2.78, "hydrostatic_bulk_modulus_GPa": 185}, "structure": {"cell": {"a": 4.345, "c": 3.024}, "sites": [["Ti", "2e", 0, 0.5, 0.5], ["Fe", "1a", 0, 0, 0], ["Ir", "1c", 0.5, 0.5, 0]], "relaxed_in": "r²SCAN", "starting_structure": "a calculated one from the Open Quantum Materials Database"}, "ground_state": {"method": "r²SCAN", "program": "dft", "energy_above_hull_meV_per_atom": 30, "magnetic_order": "ferromagnetic"}, "notes_on_the_results": {"notes": ["With 2% less and more volume (steps of 0.02 in ln V), and the shape and atoms relaxed, in the same magnetic order, the pressure changes by +3.86 and −3.54 GPa, which is a bulk modulus of 185 GPa. Each 1% of volume changes a by 0.36% and c by 0.28%.", "The integral of the spin density's size, which is 0.90 μB per atom, changes by −5.63% when squeezed and by +5.49% when stretched, so d ln m/d ln V is 2.78. The net moment changes by −0.027 and +0.029 μB per formula unit.", "The remaining notes are on the crystal's structure and ground state.", "The crystal lies 30 meV per atom above another structure of this formula, one from the Materials Project in space group Fm-3m."]}, "run_times": {"this_property": ["r²SCAN relaxation in a fixed cell, 7 runs (4 atoms, 3,630 k-points, spin-polarised, 1 step): 6 to 17 s each on 16 vCPUs, summing to 63 s."]}}